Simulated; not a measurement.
{"step": "AlH3I* + Cu* → AlH2I* + CuH*", "face": "Cu(111)", "about": "Part of a network of reactions for the thermal atomic layer deposition of Cu on itself. The slab was cut from the crystal at rev-vdW-DF2's lattice (a = 3.608 Å), and is 6.2 Å thick, with its lowest 50% of atoms held. In rev-vdW-DF2's tests of this slab with Cl, CO and an adatom, a finer k-mesh than the energies' moved an energy of adsorption by up to 0.02 eV (1.4%), a wider cell (where the site was the same) by 0.03 eV (2.2%), and more held layers by 0.04 eV (3.0%), where the percentages are of those energies' mean size.", "method": "Plane-wave PAW DFT in our DFT code. rev-vdW-DF2 made the structures and vibrations, from starts that learned potentials proposed, and r²SCAN+rVV10, optB88-vdW and RPBE are single points on those structures. optB88-vdW is close kin to rev-vdW-DF2, so their agreement shows little, and RPBE has no dispersion, so it binds large fragments too weakly. A star marks what is adsorbed. Each fragment is alone in its cell on a clean face, where a film that grows is crowded and rough. Energies are electronic, with no zero-point energy unless they say so. The slab is Cu64, with its lowest 32 atoms held, in a cell of 0.90 nm² by 22.5 Å, with a dipole correction. Its k-mesh is 2×2 shifted for structures and 4×4 shifted for energies, which are extrapolated from a Gaussian smearing of 0.2 eV. Each energy had a search for lower electronic states. rev-vdW-DF2's also tested for a magnet, and the other methods have spin only where it found one. Wavenumbers are with the slab held still, so by the reduced mass the stretch of a bond to one of its atoms is too low, by up to about half where that atom is much the lighter. Reactants and products are each at their lowest found, and apart, from runs that aren't among those timed here. Atoms count as bonded within 1.22 times the sum of their covalent radii plus 0.1 Å, and hollows of different stacking aren't told apart.", "search": "The learned potential PET-MAD began 18 scans and 40 guesses with the bonds half made, and refined the lowest, which it also tried at 24 other places. Another learned potential climbed from 32 copies of the lowest tops. DFT tried 2 of the lowest paths, and a lower one may exist. Moves between sites and conformers are taken to be faster than the step. One calculator jumped between all these structures, which is the likely cause of any warning on its trajectory's energy.", "known_errors": ["Against 15 barriers of small molecules on Ru, Rh, Ir and NiAl, derived from measurements (three are those of functionals that match molecular beams, one of them RPBE), the mean absolute error was 0.41 eV (46% of the mean size) in rev-vdW-DF2, 0.50 (55%) in r²SCAN+rVV10, 0.35 (39%) in optB88-vdW and 0.16 (18%) in RPBE. On average rev-vdW-DF2 put the 7 from the gas 0.56 eV (77%) too low, the 5 splittings on the surface 0.29 eV (31%) too low and the 3 recombinations 0.28 eV (22%) too high. In rev-vdW-DF2, 29 differences between them of over 0.2 eV (0.87 on average) were 58% off, and 86% had the right sign. So rev-vdW-DF2 missed our pass mark (0.2 eV and 25%, with differences under 50% off and 85% right in sign). RPBE met it. Trends between faces are barely tested. No measured case had a halogen, a precursor or a large ligand, or was on Mo or a silicide.", "In all 26 whole reactions that were checked against tabulated enthalpies (of metal halides, carbonyls and RuO₄), all four methods put the way from the gaseous precursor to the film too far uphill, by a mean 1.6 to 1.9 eV a molecule (47% to 57% of the mean size). Their spread doesn't show this error, and how it's shared among the steps is unknown.", "A random 162 steps were searched again on PET-MAD alone, about three times as hard and from another seed. In rev-vdW-DF2 its top was over 0.1 eV lower (about 14% of a typical barrier) in 24, and that much higher in 11. Only 10 of the lower ones were converged saddles that lead to the products, and those were at most 0.5 eV lower.", "As a test of the program alone, VASP made r²SCAN+rVV10 single points on the same structures for 1099 steps of smaller fragments without spin. Its barriers differed from our DFT code's by a mean 0.004 eV (0.6% of their mean size), and by at most 0.03."], "outcome": "The top is a saddle that was converged on DFT's forces, with a negative curvature along its mode. DFT relaxations from its two sides gave the structures before and after it. Those could stop at 0.05 eV/Å, so either may be a shelf and no true minimum.", "top_above_the_reactants_eV": {"rev-vdW-DF2": 0.17, "r²SCAN+rVV10": 0.18, "optB88-vdW": 0.17, "RPBE": 0.22, "range": "0.05 eV, 27% of their mean size (0.01 eV without RPBE)"}, "reaction_energy_eV": {"rev-vdW-DF2": 0.01, "r²SCAN+rVV10": -0.04, "optB88-vdW": 0.02, "RPBE": 0.04, "range": "0.08 eV, of values near zero (0.06 eV without RPBE)", "signs": "differ, but only by RPBE's"}, "rates": {"about": "By transition-state theory, at kT/h over the highest in free energy of the top and the two sides, with no tunnelling, diffusion or count of equivalent paths. Where two fragments meet, a constant is per site, and is to be multiplied by both coverages. The adsorbate's atoms vibrate harmonically on a rigid slab, with imaginary modes and those under 50 cm⁻¹ raised to that, which understates the entropy of what is loosely bound.", "°C": [200, 300, 400], "forward": {"rev-vdW-DF2_zero_point_change_to_the_top_eV": -0.04, "rev-vdW-DF2_prefactor_over_the_top_at_300_°C_per_s": "8.1e+12", "log10_rate_constant_per_s": {"rev-vdW-DF2": [11.4, 11.7, 12.0], "r²SCAN+rVV10": [11.3, 11.6, 11.9], "optB88-vdW": [11.5, 11.8, 12.0], "RPBE": [10.9, 11.3, 11.6], "range": [0.6, 0.5, 0.4], "range_without_RPBE": [0.2, 0.2, 0.1]}}, "backward": {"rev-vdW-DF2_zero_point_change_to_the_top_eV": -0.02, "rev-vdW-DF2_prefactor_over_the_top_at_300_°C_per_s": "7.7e+12", "log10_rate_constant_per_s": {"rev-vdW-DF2": [11.3, 11.6, 11.9], "r²SCAN+rVV10": [10.7, 11.1, 11.4], "optB88-vdW": [11.6, 11.8, 12.0], "RPBE": [11.2, 11.5, 11.7], "range": [0.9, 0.7, 0.6], "range_without_RPBE": [0.9, 0.7, 0.6]}}}, "in_rev-vdW-DF2": {"apart": {"AlH3I*": "Al to 3 Cu; H to 1 Cu; H to 3 Cu; I to 3 Cu", "Cu*": "Cu to 3 Cu", "AlH2I*": "Al to 3 Cu; H to 1 Cu; I to 3 Cu", "CuH*": "Cu to 3 Cu; H to 3 Cu"}, "along_the_path": {"before": {"eV_against_the_top_on_the_structures_mesh": -0.08, "parting_Al1–H2_Å": 2.02, "forming_H2–Cu6_Å": 3.09, "bonded": "Al to 3 Cu; H to 3 Cu; H to 1 Cu; I to 3 Cu; Cu to 3 Cu"}, "top": {"eV_against_the_top_on_the_structures_mesh": 0.0, "parting_Al1–H2_Å": 2.07, "forming_H2–Cu6_Å": 2.36, "bonded": "Al to 3 Cu; H to 2 Cu; H to 1 Cu; I to 2 Cu; Cu to 3 Cu"}, "after": {"eV_against_the_top_on_the_structures_mesh": -0.09, "parting_Al1–H2_Å": 2.93, "forming_H2–Cu6_Å": 1.82, "bonded": "Al to 3 Cu; H to 2 Cu; H to 1 Cu; I to 2 Cu; Cu to 3 Cu"}}, "at_the_top": {"bonds_to_the_slab_Å": {"Al1–Cu(s)": [2.45, 2.49, 2.7], "H2–Cu(s)": [1.67, 1.83], "H4–Cu(s)": [1.64], "I5–Cu(s)": [2.8, 2.85], "Cu6–Cu(s)": [2.35, 2.39, 2.44]}, "own_bonds_Å": {"Al1–H3": 1.58, "Al1–H4": 1.77, "Al1–I5": 2.77}, "bader_charge_e": 0.02, "bader_charges_e": {"Al1": 2.01, "H2": -0.36, "H3": -0.68, "H4": -0.53, "I5": -0.46, "Cu6": 0.05}, "work_function_eV": {"clean": 5.02, "with_it": 4.7}, "d_band_centre_of_the_bonded_atoms_when_clean_eV": -2.44, "largest_move_of_a_slab_atom_Å": 0.11, "wavenumbers_cm-1": "123i 22 40 68 78 101 151 177 185 261 353 412 494 598 1075 1110 1324 1883", "structure_Å": "Al1 0.00 0.00 2.07; H2 1.82 0.52 1.23; H3 0.51 -0.48 3.49; H4 -1.60 -0.63 1.68; I5 -0.83 2.60 2.52; Cu6 4.07 0.90 1.85; Cu(s) 1.31 -0.51 0.02; Cu(s) 0.02 1.73 0.00; Cu(s) -1.31 -0.56 0.07; Cu(s) 2.61 1.70 0.07; Cu(s) -1.25 3.94 0.03; Cu(s) 3.88 -0.55 -0.03; Cu(s) 5.17 1.75 -0.04"}}, "run_times": ["a search for a fragment's poses with the learned potential PET-MAD (69 atoms): 166 s on 16 vCPUs (AMD EPYC).", "a search for a step's saddles with the learned potential PET-MAD (70 atoms): 1,047 s on 16 vCPUs (Intel Xeon).", "rev-vdW-DF2 search for a saddle and its ends in our DFT code, with the learned potential PET-MAD choosing the steps, 2 runs (70 atoms): 377 to 934 s each on 16 vCPUs (AMD EPYC, Intel Xeon).", "rev-vdW-DF2 relaxation of a slab in our DFT code (64 atoms): 33 s on 16 vCPUs (AMD EPYC).", "rev-vdW-DF2 single point on a slab in our DFT code, with a search for lower electronic states, 3 runs (64 to 70 atoms): 61 to 540 s each on 16 vCPUs (AMD EPYC, Intel Xeon).", "r²SCAN+rVV10 single point on a slab in our DFT code, with a search for lower electronic states, 2 runs (64 to 70 atoms): 156 to 329 s each on 16 vCPUs (AMD EPYC, Intel Xeon).", "optB88-vdW single point on a slab in our DFT code, with a search for lower electronic states, 2 runs (64 to 70 atoms): 51 to 109 s each on 16 vCPUs (AMD EPYC, Intel Xeon).", "RPBE single point on a slab in our DFT code, with a search for lower electronic states, 2 runs (64 to 70 atoms): 42 to 73 s each on 16 vCPUs (AMD EPYC).", "searches for saddles and their ends with a learned potential, and not DFT (70 atoms): 18 s on one shared H100.", "rev-vdW-DF2 force constants of an adsorbate by finite differences in our DFT code (70 atoms): 1,065 s on 16 vCPUs (Intel Xeon)."]}